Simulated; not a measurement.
{"formula": "Rb2Zn(SeO3)2", "space_group": "R-3m", "property": "Bader charges", "method": {"name": "r²SCAN, with Bader's analysis of the density", "program": "our DFT code", "known_error": "In our tests on over 100 crystals, our DFT code's and VASP's mean charges of an element differed by 0.01 e in the median, and by about 0.3 e at most, in perchlorates, where our DFT code's match a calculation with all the electrons."}, "notes": ["A Bader charge is not an oxidation state: in a salt it's usually smaller, and in an alloy it also counts how the atoms share the space.", "Our own script averages the atoms' charges, and gives any maximum of the density on a bond between two like atoms of a non-metal or metalloid to those atoms.", "The remaining notes are on the crystal's structure and ground state.", "The gap in r²SCAN is typically 20 to 30% too narrow, by our tests."], "structure": {"cell": {"a": 5.572, "c": 19.463}, "sites": [["Rb", "6c", 0, 0, 0.1952], ["Zn", "3a", 0, 0, 0], ["Se", "6c", 0, 0, 0.3663], ["O", "18h", 0.16, 0.84, 0.5967]], "relaxed_in": "r²SCAN", "starting_structure": "a calculated one, made by putting other elements into a structure from the Materials Project or the Crystallography Open Database and relaxing it with the learned potential PET-OMat"}, "values": {"mean_charges_e": {"Rb": 0.87, "Zn": 1.4, "Se": 1.97, "O": -1.18}, "mean_basin_volumes_Å3": {"Rb": 23.2, "Zn": 9.3, "Se": 13.9, "O": 15.2}}, "ground_state": {"method": "r²SCAN", "program": "our DFT code", "energy_above_hull_meV_per_atom": 0, "magnetic_order": "none"}, "run_times": {"this_property": ["Our DFT code, r²SCAN single point with Bader charges (11 atoms, 245 k-points): 11 s on 4 vCPUs (Intel Xeon)."]}}